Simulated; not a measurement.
{"formula": "SrGaAsO", "space_group": "P6_3mc", "property": "lattice thermal conductivity", "of": {"temperature_K": 300}, "method": {"name": "the phonons' Boltzmann equation with three-phonon, four-phonon and isotope scattering, and wave-like tunnelling between branches, on forces from r²SCAN", "program": "The DFT code, phono3py 4.13 and FourPhonon 1.3, with our own scripts for the force constants", "known_error": "In our test of r²SCAN near 300 K on 44 crystals that are bonded in three dimensions, it lay typically 13% above single crystals' measured values and 50% above polycrystals', and one in ten was off by a factor of 2."}, "notes": ["The crystal is taken as perfectly ordered, and any mixing of its elements on one kind of site, as in a solid solution, would usually lower the conductivity, and greatly if their masses differ widely.", "The conductivity is a mean over directions, for the perfect lattice as it is at 0 K, whether or not that survives to this temperature.", "The force constants were fitted to the forces in 108 randomly displaced supercells, with Born charges found by perturbation theory with r²SCAN.", "The strongest bonds set the cubic forces' share, which says little of a loosely held atom.", "The carriers' medians are weighted by the heat that each mode carries, and that of the free path needn't be the product of the other two. These medians follow whichever modes still carry the heat, so more scattering can raise them.", "The carriers' speed along a direction is only its part that way, and the figures that name no direction are of the mean.", "Branches are counted from the lowest at each wavevector.", "The phonons' mesh has 1,445 wavevectors, and a listed mode's share of the heat is that of all its equivalent wavevectors together. The modes nearest Γ also stand for the longer waves that the mesh misses, so their shares, and those of the lowest frequencies, depend on the mesh.", "Tunnelling between branches is in the conductivity, and is left out of the shares of the heat and of the medians.", "The grains' walls are taken to scatter every phonon. The values by axis within one grain include tunnelling.", "Wavevectors q are in the reciprocal axes of the conventional cell.", "The remaining notes are on the crystal's structure and ground state.", "The gap in r²SCAN is typically 20 to 30% too narrow, by our tests."], "caution": "Some of these results are doubtful; see the notes after them.", "structure": {"cell": {"a": 4.024, "c": 11.828}, "sites": [["Sr", "2b", "1/3", "2/3", 0], ["Ga", "2a", 0, 0, 0.2206], ["As", "2b", "1/3", "2/3", 0.2951], ["O", "2a", 0, 0, 0.0636]], "relaxed_in": "r²SCAN", "starting_structure": "a calculated one from the Alexandria database"}, "values": {"conductivity_W_per_m_K": 8.7, "conductivity_by_axis_W_per_m_K": {"a": 11, "b": 11, "c": 4.9}, "isotopically_pure_conductivity_W_per_m_K": 8.8, "conductivity_in_100_nm_grains_W_per_m_K": 5.8, "conductivity_by_axis_within_one_100_nm_grain_W_per_m_K": {"a": 7.2, "b": 7.2, "c": 3.1}, "frequency_below_which_heat_is_carried_in_100_nm_grains_cm-1": {"50%": 86, "90%": 154}, "percent_of_heat_by_the_lowest_three_branches_in_100_nm_grains": 42, "lattice_thermal_diffusivity_mm2_per_s": 4.9, "isochoric_heat_capacity_MJ_per_m3_K": 1.79, "heat_carriers": {"median_free_path_nm": 31, "median_speed_km_per_s": 2.2, "median_lifetime_ps": 13, "percent_of_heat_capacity_that_carries_half_the_heat": 3.6}, "heat_carriers_along_the_best_direction": {"median_speed_km_per_s": 1.7, "median_lifetime_ps": 13, "percent_of_heat_capacity_that_carries_half_the_heat": 2.5}, "heat_carriers_along_the_worst_direction": {"median_speed_km_per_s": 1.7, "median_lifetime_ps": 17, "percent_of_heat_capacity_that_carries_half_the_heat": 0.84}, "frequency_below_which_heat_is_carried_cm-1": {"50%": 71, "90%": 139}, "percent_of_heat_by_frequency_cm-1": {"0 to 20": 5, "20 to 40": 18, "40 to 60": 19, "60 to 80": 15, "80 to 100": 14, "100 to 120": 10, "120 to 140": 9, "140 to 160": 4, "160 to 180": 2, "over 180": 5}, "percent_of_heat_by_branch": {"1": 16, "2": 18, "3": 20, "4": 8, "5": 8, "6": 5, "7 to 24": 25}, "modes_that_carry_the_most_heat": [{"branch": 3, "at": "q = (1/17, 0, 0)", "equivalent_wavevectors": 6, "frequency_cm-1": 29, "speed_km_per_s": 5.1, "lifetime_ps": 88, "percent_of_heat": 4.8}, {"branch": 2, "at": "q = (1/17, 0, 0)", "equivalent_wavevectors": 6, "frequency_cm-1": 16, "speed_km_per_s": 2.8, "lifetime_ps": 180, "percent_of_heat": 3.0}, {"branch": 1, "at": "q = (1/17, 0, 1/5)", "equivalent_wavevectors": 12, "frequency_cm-1": 21, "speed_km_per_s": 2.6, "lifetime_ps": 92, "percent_of_heat": 2.4}, {"branch": 3, "at": "q = (1/17, 0, 1/5)", "equivalent_wavevectors": 12, "frequency_cm-1": 37, "speed_km_per_s": 4.7, "lifetime_ps": 27, "percent_of_heat": 2.3}, {"branch": 3, "at": "q = (1/17, 1/17, 0)", "equivalent_wavevectors": 6, "frequency_cm-1": 49, "speed_km_per_s": 4.7, "lifetime_ps": 48, "percent_of_heat": 1.7}, {"branch": 2, "at": "q = (1/17, 0, 1/5)", "equivalent_wavevectors": 12, "frequency_cm-1": 22, "speed_km_per_s": 2.7, "lifetime_ps": 52, "percent_of_heat": 1.4}, {"branch": 3, "at": "q = (1/17, 1/17, 1/5)", "equivalent_wavevectors": 12, "frequency_cm-1": 55, "speed_km_per_s": 4.4, "lifetime_ps": 20, "percent_of_heat": 1.2}, {"branch": 1, "at": "q = (1/17, 0, 0)", "equivalent_wavevectors": 6, "frequency_cm-1": 15, "speed_km_per_s": 2.7, "lifetime_ps": 70, "percent_of_heat": 1.1}], "heat_capacity_weighted_anharmonic_linewidth_percent_of_frequency": 0.92, "cubic_forces_at_classical_thermal_displacements_percent_of_harmonic": 19, "four_phonon_percent_of_heat_carrying_phonons_scattering": 9, "tunnelling_percent_of_conductivity": 1}, "ground_state": {"method": "r²SCAN", "program": "dft", "energy_above_hull_meV_per_atom": 0, "magnetic_order": "none"}, "notes_on_the_results": {"notes": ["The conductivity would be 12% higher without four-phonon scattering, and 5% lower in the relaxation-time approximation.", "Our own correction for the longest sound waves, which phono3py's mesh samples poorly, gives 7% of the conductivity.", "By the fitted force constants, the lowest optical mode at Γ is 56 cm⁻¹, moving the atoms mostly perpendicular to c, with 34% of its kinetic energy on Ga, 32% on As and 30% on Sr; and the lowest mode of the waves that double the cell, at A, is 35 cm⁻¹, moving the atoms mostly perpendicular to c, with 34% of its kinetic energy on Sr, 30% on As and 29% on Ga. Under 40 cm⁻¹ the fit can be off by tens of cm⁻¹, and can hide a weak instability. A mode can be low because its atoms are heavy, so these shares needn't show which atom is held most loosely.", "A separate calculation of its harmonic spectrum, by frozen waves, found no imaginary mode at its own wavevectors."]}, "run_times": {"this_property": ["Drawing of randomly displaced supercells: 1 s on 4 vCPUs (Intel Xeon).", "r²SCAN single point, 82 runs: from 16 s (24 atoms, 16 k-points) to 44 s (40 atoms, 8 k-points) on 4 vCPUs (AMD EPYC), summing to 34 min.", "r²SCAN single point, 30 runs: from 9 s (32 atoms, 16 k-points) to 20 s (40 atoms, 24 k-points) on 16 vCPUs (AMD EPYC), summing to 6.3 min.", "r²SCAN DFPT permittivity and Born charges with their ground state (8 atoms, 147 k-points, 845-point k-mesh for the density and further k-points of its own for the field's response): 63 s on 16 vCPUs (AMD EPYC).", "phono3py and FourPhonon, phonon Boltzmann transport with three-phonon scattering and randomly sampled four-phonon processes, after a fit of force constants to given forces (8 atoms, 1,445 three-phonon q-points): 2.7 min on 16 vCPUs (AMD EPYC).", "Together these used 5.0 vCPU-hours."]}}